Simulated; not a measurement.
{"property": "adsorption energy", "adsorbate": "BCl3", "adsorbate_name": "boron trichloride", "adsorbate_formula": "BCl3", "surface": "bare bixbyite Y₂O₃(111)", "series": ["Adsorption of chlorinating gases on bare bixbyite Y₂O₃(111), changing the gas", "Adsorption of BCl3 on bare oxides, changing the oxide", "Adsorption of BCl3 on bixbyite Y₂O₃(111), changing how the surface is ended"], "definition": "The energy of the slab with one adsorbate, less those of the relaxed clean slab and the free adsorbate, so that a negative one means binding. It has no zero-point, thermal or spin–orbit term.", "method": "Plane-wave PAW DFT, with a dipole correction and Gaussian smearing of 0.01 eV, extrapolated to none. r²SCAN+rVV10 relaxed the slabs at a cutoff of 570 eV with the Γ point. rev-vdW-DF2, RPBE-D3, HSE06-D3 and ωB97M-V are self-consistent single points on those structures, at 510 eV (570 for ωB97M-V). D3 is the dftd3 library's, with zero damping for RPBE and Becke–Johnson damping for HSE06. The free adsorbate is in a box, at Γ. The DFT code's cutoffs are the middle of a smooth edge, and its single points have its search for lower electronic states. The slab's runs have no spin, and that with the adsorbate was tested for a magnetic state.", "slab": "The slab was cut from the bulk crystal, with 3 trilayers, of which the lowest is held. Its back is bare and relaxed. Its cell has 72 O and 48 Y, and one adsorbate on one side, which is 0.52 per nm².", "search": "The learned potential PET-MAD with D3 and another learned potential proposed poses from 208 starts and 48 further moves. DFT took a few steps in 12 trials, and went on to relax 3. The search was for the whole molecule, and didn't look for its reactions, whose products may lie much lower. Starts were put in contact, so a barrier may lie between the gas and a structure here.", "known_errors": "Against 25 measured energies of small molecules on bare MgO, TiO₂ and ZnO, r²SCAN+rVV10 passed our check. It missed them by 0.12 eV on average (20% of their mean), always binding too strongly, and changes between like cases by 0.08 eV (23%). The other methods' errors in the energies were 9% in rev-vdW-DF2, 17% in RPBE-D3, 24% in HSE06-D3 and 19% in ωB97M-V. None of those adsorbates had B or Cl, so this case counts as unchecked. In 76 adsorptions of molecules on silicon and, less often, its oxide and nitride, mostly weak ones, the mean differences from our values corrected to CCSD(T) were 8% (0.05 eV) for r²SCAN+rVV10, 10% for rev-vdW-DF2, 12% for ωB97M-V, 15% for RPBE-D3 and 17% for HSE06-D3. In 70 random cases, two searches that were at least as thorough as this one differed by over 0.05 eV in five (by up to 1.2 eV, or about 50%), and in a sixth only one of them found a minimum with the molecule whole. So a lower structure is missed in a few per cent or more. In 25 cases, 1.3 to 2 times the area moved the energy by 0.02 eV on average (1%), and 0.19 at most. In 27 cases on nine crystalline faces, a slab half as thick again moved it by 0.01 eV on average (1%) and 0.08 at most, but on rutile TiO₂(110) the thickness moved it by up to 0.3 eV (12%).", "adsorption_energy_eV": {"r²SCAN+rVV10": -3.46, "rev-vdW-DF2": -3.13, "RPBE-D3": -2.95, "HSE06-D3": -3.68, "ωB97M-V": -3.55}, "agreement": "The 5 functionals agree on the sign. They span 0.73 eV, or 21% of r²SCAN+rVV10's value.", "lower_product_from_another_start": {"about": "So in r²SCAN+rVV10 the whole adsorbate is at best metastable. The barrier to this wasn't calculated and may be high, and other products may lie lower.", "binding": "It is split into BCl2 (bonded to the surface's O) and Cl (bonded to the surface's Y). Within the adsorbate 1 B–Cl bond opened.", "energy_from_the_same_zero_eV": {"r²SCAN+rVV10": -4.29, "rev-vdW-DF2": -3.89, "RPBE-D3": -3.69, "HSE06-D3": -4.46, "ωB97M-V": -4.5}}, "log10_of_the_desorption_rate_per_s": {"about": "Only an estimate, which takes the binding energy for the barrier. Its prefactor of 1e16 per second is assumed, and could be off by two or three powers of ten. Each 0.1 eV of error in the energy is about another, and r²SCAN+rVV10 mostly binds too strongly, so the true rate is probably higher, and may lie outside the range. A reaction may come first.", "150 °C": {"r²SCAN+rVV10": -25, "range_over_the_functionals": [-28, -19]}, "300 °C": {"r²SCAN+rVV10": -14, "range_over_the_functionals": [-16, -10]}}, "in_r²SCAN+rVV10": {"geometry": {"about": "A bond here is a distance within 0.4 Å of the sum of two covalent radii, or 0.3 Å with H.", "binding": "2 of its Cl are each bonded to 1 Y of the surface; its B is bonded to 1 O of the surface.", "bonds_to_the_surface": {"adsorbate Cl (which had bonds to 1 B) to surface Y (which had bonds to 5 O)": {"ang": [2.76, 2.8], "bond_index_ICOBI": [0.35, 0.32]}, "adsorbate B (which had bonds to 3 Cl) to surface O (which had bonds to 3 Y)": {"ang": [1.37], "bond_index_ICOBI": [1.07]}}, "height_of_its_lowest_B_over_the_outermost_O_ang": 1.19, "its_most_changed_bonds_free_and_adsorbed_ang": {"B–Cl": [[1.739, 2.032], [1.739, 1.988], [1.739, 1.804]]}, "angles_free_and_adsorbed_deg": {"at its bonded B": [[120.0, 120.0, 120.0], [102.0, 107.3, 109.4]]}, "largest_move_in_the_slab_but_for_H_ang": {"O": 0.3}, "shortest_distance_to_its_periodic_images_ang": 11.91}, "parts_of_the_energy_eV": {"straining_the_slab": 0.81, "straining_the_adsorbate": 2.68, "joining_the_two_in_those_shapes": -6.95}, "rVV10's_term_within_the_whole_eV": -0.33, "bader_charges_e": {"net_on_the_adsorbate's_atoms": -0.04, "at_its_closest_bonds_before_and_after": {"adsorbate B (which had bonds to 3 Cl)": [2.12, 2.14], "surface O (which had bonds to 3 Y)": [-1.46, -1.61], "adsorbate Cl (which had bonds to 1 B)": [-0.71, -0.72], "surface Y (which had bonds to 5 O)": [2.17, 2.18]}}, "dipole_of_the_free_adsorbate_debye": 0.0, "shift_of_the_vacuum_level_on_adsorption_eV": 0.65, "vibrations": {"about": "Harmonic and unscaled. The slab is fixed but for atoms bonded to the adsorbate (unless 6.5 or more times as heavy as their partner), so some modes are partly the slab's. The zero-point change is with all of it fixed. The adsorbed list has only modes with over 12% of their kinetic energy on the adsorbate. Modes against the surface are rough, and those under 100 cm⁻¹ aren't listed.", "free_per_cm": [956, 953, 471, 455, 254, 254], "adsorbed_per_cm": [1151, 726, 553, 503, 430, 350, 277, 265, 236, 229, 225, 211, 208, 191, 185, 166, 154, 117], "change_of_zero_point_energy_on_adsorption_eV": 0.02}, "other_relaxed_structures": [{"binding": "3 of its Cl are each bonded to 1 Y of the surface; its B is bonded to 1 O of the surface.", "closest_bonds": ["adsorbate Cl (which had bonds to 1 B) to surface Y (which had bonds to 5 O), 2.80 Å", "adsorbate B (which had bonds to 3 Cl) to surface O (which had bonds to 3 Y), 1.39 Å"], "energy_from_the_same_zero_eV": -3.13}], "structure": {"about": "In Å, from the slab's nearest atom, with z along the outward normal.", "cell_ang": [[14.966, 0.0, 0.0], [-7.483, 12.961, 0.0], [0.0, 0.0, 29.0]], "adsorbate": ["B 0.20 -0.23 1.34", "Cl -0.89 0.58 2.52", "Cl 0.07 -2.23 1.67", "Cl 2.09 0.15 1.82"], "nearest_atoms_of_the_slab": ["O 0.00 0.00 0.00", "Y 0.11 -2.13 -1.09", "Y 2.00 0.95 -0.86", "Y -2.09 0.72 -0.89", "O 2.22 -1.36 -1.28", "O -1.69 2.78 -0.21", "O -0.01 -4.28 -1.29", "O 1.78 3.09 -0.37", "O -3.75 -0.19 0.14", "O -1.95 -1.54 -1.60"]}}, "orbital_levels_from_the_vacuum_eV": {"about": "A thin slab's edges differ from a thick crystal's, and may be those of either face. An empty level within 1.2 eV of the vacuum is left out.", "r²SCAN+rVV10": {"clean_slab_over_the_whole_zone": {"highest_filled": -5.7, "lowest_empty": -2.19}, "free_adsorbate": {"highest_filled": -8.0, "lowest_empty": -2.4}, "with_the_adsorbate_on_the_mesh": {"highest_filled": -6.36, "lowest_empty": -2.79, "shares_of_those_on_the_adsorbate": [0.0, 0.01]}}, "HSE06": {"clean_slab_over_the_whole_zone": {"highest_filled": -6.37, "lowest_empty": -1.99}, "free_adsorbate": {"highest_filled": -8.71, "lowest_empty": -2.19}, "with_the_adsorbate_on_the_mesh": {"highest_filled": -7.04, "lowest_empty": -2.6, "shares_of_those_on_the_adsorbate": [0.0, 0.0]}}}, "runs_below": "They are those on the slab with its adsorbate, and any that ran out of memory. The references' had like inputs, and are left out with their warnings. The first steps were stopped after six on purpose, which the DFT code can call a failure.", "run_times": ["relaxations with a learned potential, and not DFT (124 atoms): 24 s on one shared H100.", "search for poses with the learned potential PET-MAD-S 1.6.0 and D3 (124 atoms): 886 s on 16 vCPUs (Intel Xeon).", "r²SCAN+rVV10 first steps from several poses in the DFT code, 4 runs (124 atoms): 331 to 650 s each on 8 vCPUs (AMD EPYC).", "r²SCAN+rVV10 relaxation, 2 runs (124 atoms): 76 to 226 s each on 8 vCPUs (AMD EPYC).", "r²SCAN+rVV10 forces at displaced structures, for vibrations, in the DFT code (124 atoms): 3,013 s on 8 vCPUs (AMD EPYC).", "r²SCAN+rVV10 single point, 3 runs (124 atoms): 188 to 428 s each on 16 vCPUs (AMD EPYC, Intel Xeon).", "rev-vdW-DF2 and RPBE single points, 2 runs (124 atoms): 89 to 109 s each on 8 vCPUs (AMD EPYC).", "HSE06 single point, 2 runs (124 atoms): 21 to 27 s each on one H200.", "ωB97M-V single point, 2 runs (124 atoms): 38 to 66 s each on one H200."]}